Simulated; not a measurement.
{"molecule": "Pt(CO)2(NCMe)", "what": "The cross section and rate for the ionisation of (acetonitrile)dicarbonylplatinum by electrons, with its polarisability, in the gas", "formula": "C4H3NO2Pt", "ligands": {"CO": "carbonyl", "NCMe": "acetonitrile"}, "about": "Each species is calculated as one molecule in vacuum, in its lowest form found. Molecules are chosen to fill series, and some have never been made.", "note": "Pt(CO)2(NCMe) has 1 further Pt–C contact at a bonding distance (2.07 Å).", "series": ["The ions of Pt(CO)2L (L neutral), in the gas"], "method": {"structure": "The lowest form found of the neutral, a singlet, from starts that the learned potential OrbMol-v2 proposed. It was relaxed in ωB97X-D3(BJ), in PySCF.", "cross_section": "The binary-encounter-Bethe (BEB) model of Kim and Rudd (Phys. Rev. A 50, 3954), a formula with no fitted constant, on the binding and kinetic energies of Hartree–Fock orbitals from PySCF 2.15.1. Those are in def2-TZVP. The level with the largest share (97%) of the orbital that ωB97X-D3(BJ)'s ion lacks is moved to ωB97M-V's vertical ionisation energy, as is any that lies above that, and the others keep Hartree–Fock's energies, which are often too deep. The rates depend strongly on those levels, so they're rougher than the peak. It's the total over all the ions that a collision gives, but leaves out excitation followed by autoionisation. Orbitals of like energies are listed together. Atoms beyond Ne have that basis uncontracted, and SBKJC core potentials, after Huo and Kim (Chem. Phys. Lett. 319, 576). Ionisation from those cores is left out.", "on_G₀W₀'s_levels": "The same sum, on ωB97X-D3(BJ)'s orbitals in that basis, with their binding energies from PySCF's G₀W₀ (density-fitted, by analytic continuation), and with no level moved. Each estimates a band of the photoelectron spectrum, without spin–orbit coupling, though beyond about 20 eV a real band often breaks up into satellites. Levels that DFT puts deeper than 40 eV only keep DFT's energies, and are marked so. A level's make-up is Löwdin's, in the free atoms' orbitals.", "dipole_and_polarisability": "ωB97M-V without its VV10 term, in PySCF, with all electrons in x2c-TZVPPall and diffuse functions. The polarisability is the electronic part alone, from the dipole in small static fields."}, "checks_against_measurements": ["On 1 measured peak cross section of a transition metal's compound, BEB on Hartree–Fock's levels is off by 0.30 Å² (2.0%), but that is too few to judge. BEB on G₀W₀'s levels is off by 9.7%.", "The rates, and the cross sections away from the peak, aren't checked.", "On 23 measured first photoelectron bands of transition metals' compounds (mostly closed shells), G₀W₀ is off by a mean of 0.25 eV (2.6%) and at most 0.7 eV, which passes the limit of 5% that was set beforehand. Their deeper levels aren't checked.", "On 16 measured polarisabilities (of hydrides, halides, three metallocenes and OsO4), ωB97M-V is off by a mean of 0.31 Å³ (3.6%), which passes the limit of 6% that was set beforehand, as do its trends. It had no case like this one, so this counts as unchecked."], "vertical_ionisation_energy_eV": {"ωB97M-V": 8.85, "PBE0-D3(BJ)": 8.92, "r²SCAN-D4": 8.94, "B2GP-PLYP-D3(BJ)": 9.1, "CCSD(T)": 8.91}, "Hartree–Fock_orbitals_[binding_eV,kinetic_eV,electrons]": [[9.4, 50.4, 2, "moved to the ionisation energy"], [10.7, 53.8, 4], [11.1, 55.9, 2], [12.0, 61.1, 2], [13.8, 42.8, 2], [14.2, 46.0, 2], [15.9, 46.3, 2], [16.7, 26.8, 2], [17.0, 31.3, 2], [17.7, 52.9, 6], [18.2, 49.8, 4], [19.4, 47.9, 4], [22.4, 66.5, 4], [27.7, 37.8, 2], [33.6, 56.4, 2], [41.5, 78.0, 4], [71.2, 63.7, 6], [121.2, 49.0, 2], [308.6, 436.0, 8], [424.1, 602.2, 2], [562.4, 794.4, 4]], "BEB_cross_section_Å²": {"10 eV": 0.151, "12 eV": 0.69, "15 eV": 2.01, "20 eV": 4.8, "30 eV": 9.99, "50 eV": 14.8, "70 eV": 16.2, "100 eV": 16.3, "200 eV": 13.7, "500 eV": 8.4, "1000 eV": 5.19}, "its_peak": {"eV": 86, "Å²": 16.5}, "BEB_rate_coefficient_for_Maxwellian_electrons_m³_per_s": {"kT = 2 eV": {"value": 3.7e-16, "with_the_methods'_highest_and_lowest_ionisation_energies": [3.4e-16, 3.7e-16]}, "kT = 3 eV": {"value": 2.9e-15, "with_the_methods'_highest_and_lowest_ionisation_energies": [2.7e-15, 2.9e-15]}, "kT = 5 eV": {"value": 1.9e-14, "with_the_methods'_highest_and_lowest_ionisation_energies": [1.8e-14, 1.9e-14]}, "kT = 10 eV": {"value": 1e-13, "with_the_methods'_highest_and_lowest_ionisation_energies": [9.9e-14, 1e-13]}}, "on_G₀W₀'s_levels": {"G₀W₀_levels_[binding_eV,kinetic_eV,electrons,make-up]": [[8.8, 52.7, 2, "35% Pt 5d, 22% N 2p"], [9.5, 55.7, 4, "66% Pt 5d"], [9.9, 55.7, 2, "60% Pt 5d"], [10.4, 61.0, 2, "88% Pt 5d"], [12.7, 41.3, 2, "31% N 2p, 29% C 2p"], [12.9, 48.1, 2, "47% N 2p, 23% C 2p"], [14.0, 45.6, 2, "28% N 2p, 27% C 2p"], [15.7, 27.7, 2, "61% C 2p, 25% H 1s"], [15.7, 34.3, 2, "54% C 2p"], [16.3, 52.8, 10, "54% O 2p, 31% C 2p"], [16.9, 54.0, 2, "38% O 2p, 23% C 2p"], [17.3, 46.3, 2, "35% C 2p"], [19.3, 66.8, 2, "42% O 2p, 25% C 2s"], [19.5, 60.1, 2, "32% O 2p, 28% C 2s"], [24.4, 39.0, 2, "47% C 2s, 25% H 1s"], [28.3, 57.1, 2, "40% N 2s, 29% C 2s"], [35.2, 79.1, 4, "57% O 2s"], [63.8, 64.4, 6, "99% Pt 5p", "DFT's"], [109.7, 50.2, 2, "96% Pt 5s", "DFT's"], [282.2, 435.4, 8, "99% C 1s", "DFT's"], [392.7, 601.4, 2, "100% N 1s", "DFT's"], [525.6, 793.7, 4, "100% O 1s", "DFT's"]], "BEB_cross_section_Å²": {"10 eV": 0.259, "12 eV": 1.27, "15 eV": 3.03, "20 eV": 6.79, "30 eV": 12.7, "50 eV": 17.9, "70 eV": 19.2, "100 eV": 19.1, "200 eV": 15.8, "500 eV": 9.58, "1000 eV": 5.89}, "its_peak": {"eV": 82, "Å²": 19.4}, "BEB_rate_coefficient_for_Maxwellian_electrons_m³_per_s": {"kT = 2 eV": 6.1e-16, "kT = 3 eV": 4.4e-15, "kT = 5 eV": 2.6e-14, "kT = 10 eV": 1.3e-13}, "agreement": "Its first level, at 8.81 eV, is 1% below ωB97M-V's vertical ionisation energy without its spin–orbit shift. Its peak is 18% above that on Hartree–Fock's levels, and its rate at kT = 3 eV is 52% above theirs."}, "in_ωB97M-V": {"dipole_moment_D": 2.34, "mean_polarisability_Å³": 14.3}, "atoms_in_ωB97X-D3(BJ)_Å": "Pt 0.000 0.000 0.000; C -1.419 -0.324 -1.222; O -2.275 -0.493 -1.951; C -0.187 1.867 0.612; O -0.337 2.942 0.932; C 1.345 -3.039 -0.208; C 1.228 -1.643 0.272; N 1.711 -0.800 0.990; H 2.209 -3.525 0.248; H 0.436 -3.585 0.045; H 1.449 -3.041 -1.294", "run_times": ["ωB97X-D3(BJ) relaxations of a neutral species, with its vibrations, and its single points in four functionals and with spin–orbit coupling, and its ions at that structure, its Hartree–Fock orbitals and its dipole in small fields, in PySCF (11 atoms): 1,531 s on 8 vCPUs (Intel Xeon).", "ωB97X-D3(BJ) single points of a neutral and its cation, with the neutral's Hartree–Fock orbitals and G0W0 levels, in PySCF (11 atoms): 102 s on 8 vCPUs (Intel Xeon)."]}